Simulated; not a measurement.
{"formula": "Tl6SnBr8", "space_group": "R-3", "property": "Mössbauer parameters", "of": {"nucleus": "119Sn"}, "method": {"name": "r²SCAN+rVV10", "program": "dft", "known_error": "In our tests its isomer shifts missed 27 measured ones by 0.12 mm/s on average, and its splittings were typically a quarter off, and too large for tin(II)."}, "notes": ["The parameters are for atoms at rest. Velocities are for the γ ray of 23.87 keV. The splitting has the sign of eQVzz, for the excited level's tabulated quadrupole moment Q of −132 mb (Stone, IAEA, INDC(NDS)-0833, 2021).", "The isomer shift is against CaSnO₃ or SnO₂, from the density at the nucleus by a straight line that is fitted to the measured shifts of 27 sites. How well it ranks similar crystals hasn't been tested.", "Spin–orbit coupling is left out, which can move the gradients at and beside Tl and Sn. In our tests it moved some heavy elements' by next to nothing, and Bi's in Bi₂Se₃ by over half.", "The remaining notes are on the crystal's structure and ground state.", "Without spin–orbit coupling, the gap in r²SCAN+rVV10 of a halide of Tl or Pb is typically about 10% too narrow.", "With spin–orbit coupling a gap in r²SCAN+rVV10 is usually too narrow, so it needn't be nearer the real one than the gap without."], "structure": {"cell": {"a": 9.709, "c": 19.192}, "sites": [["Tl", "18f", 0.0134, 0.4008, 0.9221], ["Sn", "3a", 0, 0, 0], ["Br", "6c", 0, 0, 0.3331], ["Br", "18f", 0.0037, 0.2528, 0.0873]], "relaxed_in": "r²SCAN+rVV10", "starting_structure": "a calculated one from the Alexandria database"}, "values": {"sites": {"Sn": {"isomer_shift_mm_per_s": 4.18, "quadrupole_splitting_mm_per_s": -0.07, "Vzz_1e21_V_per_m2": 0.83, "asymmetry": 0, "Vzz_axis": "along c"}}}, "ground_state": {"method": "r²SCAN+rVV10", "program": "dft", "energy_above_hull_meV_per_atom": 35, "magnetic_order": "none"}, "notes_on_the_results": {"notes": ["By Löwdin's projections, Sn's valence shell holds 1.93 s and 1.47 p electrons, of which the p orbital along the axis of Vzz holds 0.49 electrons, and the two across it 0.49 each on average. These counts move charge from anions to cations, so they compare only between sites with like neighbours, and to about 0.03 electron. In our tests an imbalance of under 0.2 electron followed the gradient poorly. In a few test crystals an s electron was worth about +3.6 mm/s of shift, and a p electron −0.4."]}, "run_times": {"this_property": ["r²SCAN+rVV10 single point with electric field gradients (15 atoms, 80 k-points): 18 s on 16 vCPUs (Intel Xeon).", "r²SCAN+rVV10 single point (15 atoms, 80 k-points): 18 s on 16 vCPUs (Intel Xeon).", "Together these used 9.6 vCPU-minutes."]}}